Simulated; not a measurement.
{"series": "added X (1.2 per nm², or 1/12 for each (1×1) cell of the unreconstructed face), on bare Pt(111)", "what_changes": "the halogen X", "about": "These values are gathered from the members' own records, and the series may have further members that aren't given here. A pair of members is compared in the methods that have both. The methods disagree on it if two put it in opposite orders, each by more than any stated margin, and it's otherwise too close to tell if one is within that margin. Signs are counted likewise. A percentage is null where the mean size is within the margin. Agreement between methods doesn't show that they're right.", "quantities": [{"quantity": "the mean energy of 1/2 X₂(g) → X(surface), in eV", "methods_and_checks": ["r²SCAN+rVV10, on the lowest structures that a search on learned potentials and DFT's relaxations found. A mean or a change counts from the starting surface. RPBE and rev-vdW-DF2 are single points on the r²SCAN+rVV10 structures and lattice, and of those only rev-vdW-DF2 has dispersion. The cell keeps the untreated lattice, so a modified layer can be strained. Energies have no zero-point, thermal or spin–orbit terms, and none is a barrier. Against measurements, r²SCAN+rVV10 overbound atoms on metals by a mean 12% of their bonds (28% for halogens), where RPBE erred by 5%, and its shifts of levels were off by 38%. Both missed our marks."], "members": [{"member": "Cl", "note": "The added atoms lie on the surface, and break none of its back bonds. Its own record lists a doubt.", "r²SCAN+rVV10": -1.68, "RPBE": -0.89, "rev-vdW-DF2": -1.45}, {"member": "Br", "note": "The added atoms lie on the surface, and break none of its back bonds. Its own record lists a doubt.", "r²SCAN+rVV10": -1.77, "RPBE": -0.96, "rev-vdW-DF2": -1.54}, {"member": "I", "note": "The added atoms lie on the surface, and break none of its back bonds. Its own record lists a doubt.", "r²SCAN+rVV10": -2.07, "RPBE": -1.17, "rev-vdW-DF2": -1.84}], "agreement": {"margin": 0.03, "all methods": {"on_each_member's_sign": {"agree": 3, "disagree": 0}, "on_each_pair's_order": {"agree": 3, "disagree": 0}}, "RPBE against r²SCAN+rVV10": {"on_each_member's_sign": {"agree": 3, "disagree": 0}, "on_each_pair's_order": {"agree": 3, "disagree": 0}, "mean_difference": 0.833, "mean_absolute_difference_as_percent_of_the_mean_size": 45.3, "mean_absolute_difference_in_changes_between_members_as_percent_of_their_mean_size": 28.2}, "rev-vdW-DF2 against r²SCAN+rVV10": {"on_each_member's_sign": {"agree": 3, "disagree": 0}, "on_each_pair's_order": {"agree": 3, "disagree": 0}, "mean_difference": 0.23, "mean_absolute_difference_as_percent_of_the_mean_size": 12.5, "mean_absolute_difference_in_changes_between_members_as_percent_of_their_mean_size": 0.0}}}, {"quantity": "the change of the work function, in eV", "methods_and_checks": ["r²SCAN+rVV10, on the lowest structures that a search on learned potentials and DFT's relaxations found. A mean or a change counts from the starting surface. RPBE and rev-vdW-DF2 are single points on the r²SCAN+rVV10 structures and lattice, and of those only rev-vdW-DF2 has dispersion. The cell keeps the untreated lattice, so a modified layer can be strained. Energies have no zero-point, thermal or spin–orbit terms, and none is a barrier. Against measurements, r²SCAN+rVV10 overbound atoms on metals by a mean 12% of their bonds (28% for halogens), where RPBE erred by 5%, and its shifts of levels were off by 38%. Both missed our marks."], "members": [{"member": "Cl", "note": "Its own record lists a doubt.", "r²SCAN+rVV10": -0.18, "RPBE": -0.18, "rev-vdW-DF2": -0.22}, {"member": "Br", "note": "Its own record lists a doubt.", "r²SCAN+rVV10": -0.35, "RPBE": -0.36, "rev-vdW-DF2": -0.4}, {"member": "I", "note": "Its own record lists a doubt.", "r²SCAN+rVV10": -0.64, "RPBE": -0.63, "rev-vdW-DF2": -0.69}], "agreement": {"margin": 0.03, "all methods": {"on_each_member's_sign": {"agree": 3, "disagree": 0}, "on_each_pair's_order": {"agree": 3, "disagree": 0}}, "RPBE against r²SCAN+rVV10": {"on_each_member's_sign": {"agree": 3, "disagree": 0}, "on_each_pair's_order": {"agree": 3, "disagree": 0}, "mean_difference": 0.0, "mean_absolute_difference_as_percent_of_the_mean_size": 1.7, "mean_absolute_difference_in_changes_between_members_as_percent_of_their_mean_size": 4.3}, "rev-vdW-DF2 against r²SCAN+rVV10": {"on_each_member's_sign": {"agree": 3, "disagree": 0}, "on_each_pair's_order": {"agree": 3, "disagree": 0}, "mean_difference": -0.0467, "mean_absolute_difference_as_percent_of_the_mean_size": 12.0, "mean_absolute_difference_in_changes_between_members_as_percent_of_their_mean_size": 2.2}}}, {"quantity": "the energy to take off Pt(g), in eV", "methods_and_checks": ["r²SCAN+rVV10. Each value is one local removal from the lowest structure that a search found, with ligands from within 5 Å. What stays behind was only relaxed, so a value is an upper bound, and can jump by several eV between members with the atom that was within reach and how well its hole heals. All the methods share those structures, so their agreement doesn't make such a jump a trend in etching. None has been checked against a measurement. RPBE and rev-vdW-DF2 are single points on the r²SCAN+rVV10 structures and lattice, and of those only rev-vdW-DF2 has dispersion. The cell keeps the untreated lattice, so a modified layer can be strained. Energies have no zero-point, thermal or spin–orbit terms, and none is a barrier."], "members": [{"member": "Cl", "note": "Bonds cut: 9 Pt–Pt and 1 Pt–Cl. Its own record lists a doubt.", "r²SCAN+rVV10": 6.89, "RPBE": 5.29, "rev-vdW-DF2": 6.56}, {"member": "Br", "note": "Bonds cut: 9 Pt–Pt and 1 Pt–Br. Its own record lists a doubt.", "r²SCAN+rVV10": 6.98, "RPBE": 5.4, "rev-vdW-DF2": 6.65}, {"member": "I", "note": "Bonds cut: 9 Pt–Pt and 1 Pt–I. Its own record lists a doubt.", "r²SCAN+rVV10": 7.13, "RPBE": 5.57, "rev-vdW-DF2": 6.8}], "agreement": {"margin": 0.03, "all methods": {"on_each_member's_sign": {"agree": 3, "disagree": 0}, "on_each_pair's_order": {"agree": 3, "disagree": 0}}, "RPBE against r²SCAN+rVV10": {"on_each_member's_sign": {"agree": 3, "disagree": 0}, "on_each_pair's_order": {"agree": 3, "disagree": 0}, "mean_difference": -1.58, "mean_absolute_difference_as_percent_of_the_mean_size": 22.6, "mean_absolute_difference_in_changes_between_members_as_percent_of_their_mean_size": 16.7}, "rev-vdW-DF2 against r²SCAN+rVV10": {"on_each_member's_sign": {"agree": 3, "disagree": 0}, "on_each_pair's_order": {"agree": 3, "disagree": 0}, "mean_difference": -0.33, "mean_absolute_difference_as_percent_of_the_mean_size": 4.7, "mean_absolute_difference_in_changes_between_members_as_percent_of_their_mean_size": 0.0}}}]}